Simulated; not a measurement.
{"formula": "DyNbO4", "space_group": "I4_1/a", "property": "point defect", "of": {"defect": "N on O's site"}, "method": {"name": "r²SCAN supercell at one k-point, searched from several starting structures in PBEsol, relaxed in VASP, given its energies by single points in our DFT code, corrected for its size, and set against HSE06's band edges", "program": "VASP 6.6.1 for the supercells' structures, with our DFT code for their energies, our DFT code for the band edges and the permittivity, and pydefect 0.10.1 for the correction", "known_error": "Twenty-four acceptors' levels were 0.26 eV from measured ones on average, and mostly too deep; formation energies were 0.5 eV off for Schottky and Frenkel pairs, nearly all in halides, and a like calculation of neutral oxygen vacancies was 0.8 eV off. All those tests but the oxygen vacancies' had VASP's energies for the supercells, and not our DFT code's. The cells weren't relaxed again in our DFT code, which would usually change the energies only slightly. A capture's relaxation and emission peak are more sensitive to that."}, "notes": ["Charges from +3 to −1 were calculated, in a supercell of 60 atoms whose images lie 9.9 Å apart. There, at one mean-value k-point, away from Γ, VASP relaxed 16 defect structures with PBEsol, and then, with r²SCAN, the best at each charge that the defect held. A relaxation stops, often at its first step in the second functional, once it is predicted to gain under 4 meV more in the first or 8 meV in the second, and that gain is counted. One that runs out of steps may have up to 50 meV left. The size correction (after Kumagai and Oba) uses a static permittivity of 14 to 21 by axis.", "Aligned by the mean electrostatic potential, HSE06's valence-band top lies 0.70 eV below r²SCAN's, and its conduction-band bottom 0.45 eV above r²SCAN's, whose gap is 4.31 eV with the supercell's settings. The 4f electrons of Dy are held in the core, so any band edge, level or trapping that they would bring is left out. Unless it is said below, a deep level stays put while those edges move, so its depth changes by that edge's shift.", "The remaining notes are on the crystal's structure and ground state.", "Dy is calculated as trivalent, with its 4f electrons held in the core, so their moment and levels are left out. Its PAW file is pslibrary's, regenerated with an added f projector that was set by agreement with VASP.", "The gap in r²SCAN is usually too narrow, but the 4f levels that are left out, above all Pr's and Tb's, can really lie inside a wide gap, and make the real one narrower still."], "caution": "Some of these results are doubtful; see the notes after them.", "structure": {"origin_choice": 2, "cell": {"a": 5.191, "c": 10.965}, "sites": [["Dy", "4a", 0, 0.25, 0.125], ["Nb", "4b", 0, 0.25, 0.625], ["O", "16f", 0.1778, 0.0003, 0.2852]], "relaxed_in": "r²SCAN", "starting_structure": "a calculated one from the Materials Project"}, "values": {"host_band_gap_eV": 5.46, "stable_charges": [3, 2, 1, 0, -1], "further_charges_may_be_stable": true, "transition_levels": [{"charges": "+3/+2", "above_valence_band_eV": 1.62, "below_conduction_band_eV": 3.84}, {"charges": "+2/+1", "above_valence_band_eV": 1.85, "below_conduction_band_eV": 3.61}, {"charges": "+1/0", "above_valence_band_eV": 1.88, "below_conduction_band_eV": 3.58}, {"charges": "0/-1", "above_valence_band_eV": 1.88, "below_conduction_band_eV": 3.58}], "formation_energy_with_fermi_level_at_valence_band_top_eV": {"+3": null, "+2": null, "+1": null, "0": 2.71, "-1": 4.6}, "formation_energy_with_fermi_level_in_mid_gap_eV": 1.87, "growth_for_these_energies": {"favours_the_defect": "most", "chemical_potentials_from_elements_at_0_K_eV": {"N": -1.03, "O": -3.79}, "in_equilibrium_with": ["N₂ gas at 1000 K and 1 bar", "solid NbN from the Materials Project", "solid Dy₁₁Nb₃O₂₄ (structure by analogy)"]}, "unpaired_electrons": {"+3": null, "+2": null, "+1": null, "0": 1, "-1": 0}, "capture_of_a_carrier": {"charge_before": 0, "captures": "electron", "zero_phonon_line_eV": 3.58, "relaxation_energy_eV": 1.22, "mean_phonon_energy_meV": 57, "huang_rhys_factor": 21.4, "classical_barrier_to_nonradiative_capture_eV": 1.13, "emission_peak_if_radiative_eV": 2.35, "emission_width_at_300_K_eV": 0.69}}, "ground_state": {"method": "r²SCAN", "program": "our DFT code", "energy_above_hull_meV_per_atom": 0, "magnetic_order_without_4f_moments": "none"}, "notes_on_the_results": {"notes": ["The formation energies and levels are from single points in our DFT code with r²SCAN, at the same k-point, on the structures that VASP relaxed: the perfect cell's and the defect's at charges of +3, +2, +1, 0 and −1. The elements' energies are our DFT code's too, as the chemical potentials are. The structures, the spins, the orbitals that decide which states count and the relaxation that follows a capture are VASP's. So are r²SCAN's own gap and band edges above, and the energy by which the perfect crystal traps a carrier, which therefore compares only roughly with the energies here. Our DFT code holds the 4f electrons of Dy in the core too, with an f projector that was set by agreement with VASP.", "At a charge of −1, it has 2 Nb at 1.88 to 2.32 Å and 2 Dy at 2.37 Å, where O had 1 Nb at 1.87 Å and 2 Dy at 2.33 to 2.37 Å. At a charge of 0, with one unpaired electron and 63% of the atoms' spin on one N, it has 1 Nb at 1.94 Å and 2 Dy at 2.39 Å, where O had 1 Nb at 1.87 Å and 2 Dy at 2.33 to 2.37 Å. At a charge of +1, it has 1 O at 1.47 Å, 1 Nb at 2.01 Å and 2 Dy at 2.41 Å, where O had 1 Nb at 1.87 Å and 2 Dy at 2.33 to 2.37 Å, and lies 0.3 Å off the site, and one O atom has moved 1.0 Å towards the defect's site. At a charge of +2, with one unpaired electron and 59% of the atoms' spin on one N, it has 1 O at 1.35 Å and 1 Nb at 2.04 Å, where O had 1 Nb at 1.87 Å and 2 Dy at 2.33 to 2.37 Å (of which 2 Dy are now 2.60 to 2.63 Å away), and lies 0.8 Å off the site, and one O atom has moved 1.0 Å towards the defect's site. At a charge of +3, it has 2 O at 1.44 Å and 1 Dy at 2.51 Å, where O had 1 Nb at 1.87 Å and 2 Dy at 2.33 to 2.37 Å (of which 1 Dy is now 3.51 Å away and 1 Nb is now 2.09 Å away), and lies 1.4 Å off the site.", "At a charge of 0 the defect can capture an electron from the conduction-band bottom, which frees 3.58 eV. The atoms then move, by 5.0 amu^½ Å in mass-weighted distance, and give 1.22 eV to phonons, so the emission peaks at 2.35 eV. Of that relaxation, 0.38 eV is the correction for the cell's size, mostly for the ions' polarisation beyond it. The motion and its forces are only those within the cell. By the forces that set off that motion, the phonons' mean energy is 57 meV, and so the Huang–Rhys factor is 21. That makes the band 0.62 eV wide at half its height in the cold, and 0.69 eV at 300 K. The two states' parabolas cross 1.1 eV up, which is the classical barrier to capture without light. Any error in HSE06's gap passes into these energies. Stiff modes rule the phonons' mean energy, so the Huang–Rhys factor is a lower bound. The electron is taken from its band's edge, though by this method it first traps itself in this crystal, by 0.70 eV, which would lower the zero-phonon line by as much. In our tests in GaN, this method's emission peaks were 0.15 to 0.9 eV too low.", "N₂ and O₂ are taken as no richer than at 1000 K and 1 bar, and all else is at 0 K. With the Fermi level near enough to the valence-band top, or less than 0.86 eV below the conduction-band bottom, its energy is below zero, so it would form until it had pushed the Fermi level back.", "The charges +2, +1 and 0 came out stable by no more than this method's error, so they may not all be stable. No charge more positive than +3 was calculated, though it may reach one, so a level may be missing, and the formation energy too high. Only the nearest neighbours are listed, so longer bonds may be left out. In such a compound of Nb, HSE06's gap may be too wide as well as too narrow, and the levels' depths err with it. The edges' error also passes into the formation energies of charged states, and of those with a shallow or localised carrier.", "Another form of this crystal is 3 meV per atom lower, so this one may be unstable to a distortion that this supercell can't hold.", "With two or more holes, this defect may have a lower structure than the search found, since the atoms around it can then bond or move in more ways than were tried. So the values that this is likeliest to change aren't given, and the others are for the structures that were found."]}, "run_times": {"this_property": ["Our DFT code, r²SCAN single point (12 atoms, 75 k-points): 5 s on 4 vCPUs (Intel Xeon).", "Our DFT code, HSE06 single point with band energies (12 atoms, 32 k-points, bands at 3 k-points): 28 s on 16 vCPUs (AMD EPYC).", "Our DFT code, r²SCAN single point with band energies (12 atoms, 128 k-points, bands at 4 k-points): 5 s on 4 vCPUs (Intel Xeon).", "Our DFT code, r²SCAN DFPT Γ-point phonons, permittivity and Born charges with their ground state (12 atoms, 75 k-points): 5.8 min on 4 vCPUs (Intel Xeon 6975P-C).", "pydefect, finite-size charge corrections, 19 runs: 2 to 4 s each on 4 vCPUs (AMD EPYC), summing to 49 s.", "Our DFT code, r²SCAN single point, 6 runs (60 atoms, 1 k-point): from 17 s to 27 s (spin-polarised, charged cell) on 16 vCPUs (Intel Xeon), summing to 2.0 min.", "Its runs, timed or not, include those on the perfect crystal, and any on an element, but not those behind its hull of competing phases."]}}